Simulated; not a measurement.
{"formula": "Cu2SiS3", "space_group": "Cc", "property": "core-level binding energy in X-ray photoemission", "of": {"line": "S 2p3/2"}, "method": {"name": "HSE06 without the valence electrons' spin–orbit coupling, with a core electron taken out of one atom in a supercell of 60 atoms, and the valence electrons relaxed (ΔSCF)", "program": "dft", "known_error": "In our tests without moments, this calculation in HSE06 missed 25 measured lines of B to Ti by 0.45 eV on average, mostly on the low side."}, "notes": ["The hole leaves the supercell charged. The DFT code adds 0.26 eV for its periodic images, with the electrons' permittivity of 7.7 to 8.1 that it gives in r²SCAN.", "Counted from the valence band's top, an energy tells as much of that top as of the atom's charge, and a spectrum that is counted from the Fermi level would lie higher.", "The sites of S are numbered as the structure lists them, and a value without a site is the mean over its atoms.", "The energies are the calculation's own, with no measured line to set their scale. In the supercell, the DFT code's search for a lower state of the electrons was off. Satellites, vibrations and surfaces are left out.", "The remaining notes are on the crystal's structure and ground state.", "r²SCAN puts Cu's and Ag's filled d levels too high, so such a compound's gap is typically 0.6 to 1.1 eV too narrow, and can close."], "structure": {"cell": {"a": 6.308, "b": 11.102, "c": 6.288, "beta": 108.31}, "sites": [["Cu", "4a", 0, 0.0875, 0], ["Cu", "4a", 0.0003, 0.2551, 0.4978], ["Si", "4a", 0.0216, 0.4152, 0.0203], ["S", "4a", 0.3716, 0.4158, 0.117], ["S", "4a", 0.3824, 0.2387, 0.6178], ["S", "4a", 0.3868, 0.0757, 0.1448]], "relaxed_in": "r²SCAN", "starting_structure": "a calculated one from the Materials Project"}, "values": {"binding_energy_from_the_valence_band_top_eV": 161.78, "binding_energy_from_the_valence_band_top_by_site_eV": {"S1": 161.49, "S2": 161.49, "S3": 162.37}, "counted_from": "the valence band's top"}, "ground_state": {"method": "r²SCAN", "program": "dft", "energy_above_hull_meV_per_atom": 6, "magnetic_order": "none"}, "notes_on_the_results": {"notes": ["The same calculation in plain r²SCAN gives a mean of 164.45 eV. Part of that difference is the core's own, and alike in all of the element's crystals."]}, "run_times": {"this_property": ["HSE06 single point (12 atoms, 45 k-points): 61 s on 16 vCPUs (AMD EPYC).", "r²SCAN DFPT permittivity and Born charges with their ground state (12 atoms, 96 k-points, 384-point k-mesh for the field's response in a reduced basis): 6.8 min on 16 vCPUs (Intel Xeon).", "pydefect, image-charge correction: 2 s on 4 vCPUs (Intel Xeon).", "HSE06 ΔSCF core-level binding energy from a ground state and a spin-polarised core-hole run, 3 runs (60 atoms, 9 k-points): 42 to 47 min each on 32 vCPUs (AMD EPYC), summing to 2.2 h.", "r²SCAN single point (12 atoms, 45 k-points): 10 s on 4 vCPUs (AMD EPYC).", "r²SCAN ΔSCF core-level binding energy from a ground state and a spin-polarised core-hole run, 3 runs (60 atoms, 9 k-points): 86 s to 3.1 min each on 16 vCPUs, summing to 7.6 min.", "Together these used 75 vCPU-hours."]}}